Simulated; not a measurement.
{"formula": "LaPd5Sb2", "space_group": "Immm", "property": "Mössbauer parameters", "of": {"nucleus": "121Sb"}, "method": {"name": "r²SCAN", "program": "dft", "known_error": "In our tests its isomer shifts missed 16 measured ones by 0.5 mm/s on average, and its quadrupole couplings missed 83 measured ones of various elements, three of them Sb's, by 10% in the median."}, "notes": ["The parameters are for atoms at rest. Velocities are for the γ ray of 37.13 keV. The coupling is eQVzz, for the ground level's tabulated quadrupole moment Q of −543 mb (Stone, IAEA, INDC(NDS)-0833, 2021).", "The isomer shift is against InSb, from the density at the nucleus by a straight line that is fitted to the measured shifts of 16 sites. In our tests that line put InSb itself at +0.47 mm/s, and not at zero. How well it ranks similar crystals hasn't been tested.", "Spin–orbit coupling is left out, which can move the gradients at and beside Sb. In our tests it moved some heavy elements' by next to nothing, and Bi's in Bi₂Se₃ by over half.", "Where the asymmetry is near 1, the signs and Vzz's axis say little."], "structure": {"cell": {"a": 4.202, "b": 7.159, "c": 10.647}, "sites": [["La", "2a", 0, 0, 0], ["Pd", "2d", 0.5, 0, 0.5], ["Pd", "8l", 0, 0.1927, 0.369], ["Sb", "4j", 0.5, 0, 0.257]], "relaxed_in": "r²SCAN", "starting_structure": "a calculated one from the Alexandria database"}, "values": {"sites": {"Sb": {"isomer_shift_mm_per_s": 1.61, "quadrupole_coupling_mm_per_s": 5.26, "Vzz_1e21_V_per_m2": -12.0, "asymmetry": 0.85, "Vzz_axis": "along c (towards a neighbouring Pd)"}}}, "ground_state": {"method": "r²SCAN", "program": "dft", "energy_above_hull_meV_per_atom": 90, "magnetic_order": "none"}, "notes_on_the_results": {"notes": ["By Löwdin's projections, Sb's valence shell holds 1.55 s and 3.46 p electrons, of which the p orbital along the axis of Vzz holds 1.21 electrons, and the two across it 1.13 each on average. These counts move charge from anions to cations, so they compare only between sites with like neighbours, and to about 0.03 electron. In our tests an imbalance of under 0.2 electron followed the gradient poorly. In a few test crystals an s electron was worth about −19 mm/s of shift, and a p electron +1."]}, "run_times": {"this_property": ["r²SCAN single point with electric field gradients, 2 runs (8 atoms): 17 s (1,215 k-points) and 21 s (2,400 k-points) on 16 vCPUs (AMD EPYC).", "r²SCAN single point (8 atoms, 576 k-points): 38 s on 4 vCPUs (AMD EPYC).", "Together these used 13 vCPU-minutes."]}}